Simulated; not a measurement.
{"material": "amorphous SiO₂/largely crystalline HfO₂ with an oxide layer of 75% Nb and 25% Ca", "family": "dipole layers between amorphous silica and largely crystalline hafnia", "design": {"dopant": "Ca", "codopant": "Nb", "share": 75}, "added_cations_1e14_per_cm2": {"Ca": 1.81, "Nb": 5.44}, "method": "Learned potentials made this structure. NEP89 quenched the two films, and PET-MAD relaxed them, and then, with every mass set to 25 u, melted the middle of the stack at 5000 K, held it at 3200 K for 4.5 ps, cooled it to 1400 K in 9 ps and then to 100 K, and relaxed it. r²SCAN at 500 eV (PAW, Γ point, dipole correction) then relaxed it for up to 12 steps, towards 0.12 eV/Å. Atoms tagged 0 stayed where the potentials put them, and those tagged 2 moved as one body. The undoped stacks' and crystalline oxides' values were calculated beforehand in the DFT code, with the same PAW files. A threshold shift is the vacuum step of a blank, which is the same stack with a layer of HfO₂, less this stack's.", "check_against_measurements": "This method missed its check: for six elements, differences between mean shifts were 0.32 V off, where 0.25 was allowed and predicting no change gives 0.44. That supports a large change's direction, and not its size. The other quantities are unchecked. No measured shift was compared for Ca. No measured shift was compared for Nb.", "limits": "There is no silicon channel, gate metal or fixed charge, and the layer was put at the interface by hand. The potentials have no explicit long-range electrostatics. PET-MAD's energies favour large dipoles more than r²SCAN's do, so it probably exaggerates differences between layers. The slab's free faces can set its gap. The melt's height is fixed by an assumed volume for each oxide, which the added thickness mostly repeats.", "note": "This is one small glass. Its step scatters from glass to glass by 0.6 to 1.2 V, depending on the layer, so only the mean of many is a prediction. A state's shares are as the DFT code divides it among the atoms, and another division would give other shares.", "zero_of_the_shifts": "The blank only adds HfO₂ to HfO₂, which should shift nothing, yet its vacuum step lies 0.26 ± 0.05 V from that of the stack with no layer, for an unknown cause. So the zero of these shifts is unsure by about that much, and those from the blank were mostly more negative than the measured ones.", "threshold_shift_of_all_cells_V": {"mean": -0.289, "standard_error": 0.073, "cells": 126, "mean_from_the_stack_with_no_layer": -0.029}, "r2SCAN": {"vacuum_step_hafnia_less_silica_eV": -1.126, "slab_gap_eV": 3.083, "highest_filled_state_shares": {"Si": 0.05, "O": 0.93, "Hf": 0.01, "Nb": 0.0, "Ca": 0.01}, "lowest_empty_state_shares": {"Si": 0.01, "O": 0.34, "Hf": 0.01, "Nb": 0.63, "Ca": 0.0}, "threshold_shift_V": 0.164, "largest_force_left_eV_per_angstrom": 0.08, "dopants": {"Ca": {"effective_coordination_number": 4.79, "oxygen_bond_angstrom": 2.383, "share_of_its_oxygens_on_Si": 0.17, "share_of_its_oxygens_on_Hf": 0.5}, "Nb": {"effective_coordination_number": 4.97, "oxygen_bond_angstrom": 1.935, "share_of_its_oxygens_on_Si": 0.19, "share_of_its_oxygens_on_Hf": 0.67}}, "Si_O_Si_bridges": 45, "oxygens_on_one_Si": 6, "O_O_bonds": 0}, "structure_from_the_learned_potentials": {"cell_angstrom": [10.5, 10.5, 30.0], "elements": "Si O Si O O Si Si O Si O O O O Si O Si O O O O Si O Si O O Si Si Si O O O O Si O O Si O O O Si O O O Si O Si O O O O O O O Si Si O O O O O O O Si Si Si O Si O O Si O O Hf Hf Hf Hf Hf O O O Hf Hf O Hf Hf O O O O O O Hf O O O O O O Hf Hf O Hf O O O O O O Hf O O O Hf O Hf O Hf Hf O O O O O Hf O Hf O O O O O Hf Hf O Hf Hf O O O O O O O O Nb O O O O Ca O O O O O Nb Nb Nb Nb O Nb O O O Ca O O O O", "tags": "1111001010010000000001011110000101010010101000101011001100011111111100112221222221112211211212121111121211121212221211212212121212211221211121221111111111111111111111111", "positions_angstrom": [[7.253, 4.823, 9.267], [6.166, 2.647, 12.23], [1.269, 1.616, 11.518], [0.254, 7.666, 12.713], [0.617, 8.298, 5.988], [5.634, 7.336, 8.669], [3.234, 3.666, 10.577], [6.863, 6.361, 9.118], [9.667, 8.37, 11.738], [8.092, 10.269, 8.065], [0.619, 5.64, 6.124], [4.938, 7.876, 10.016], [3.835, 1.949, 5.498], [0.667, 4.243, 6.954], [4.625, 6.351, 7.843], [8.202, 0.136, 6.47], [4.425, 3.103, 7.74], [7.179, 9.641, 5.658], [0.771, 4.534, 8.552], [8.822, 2.155, 8.699], [4.677, 1.736, 8.578], [6.084, 4.039, 10.039], [8.435, 2.931, 7.332], [2.484, 8.835, 9.846], [4.228, 4.243, 11.757], [0.618, 6.059, 12.401], [6.48, 1.811, 13.549], [1.352, 7.004, 6.584], [7.817, 1.752, 6.347], [5.42, 7.312, 5.497], [9.778, 3.491, 6.632], [10.357, 8.904, 10.365], [3.579, 0.453, 6.141], [9.67, 5.26, 12.553], [2.006, 3.444, 6.521], [3.838, 8.804, 10.714], [9.753, 10.49, 5.99], [1.272, 7.04, 8.218], [1.73, 5.708, 13.433], [5.799, 8.831, 6.063], [4.403, 10.31, 11.034], [2.869, 7.014, 6.036], [1.38, 0.708, 17.742], [7.788, 0.97, 9.113], [6.238, 1.427, 8.902], [0.658, 9.84, 6.486], [8.556, 4.88, 10.226], [2.009, 0.063, 5.931], [8.47, 7.298, 11.457], [0.725, 9.852, 8.095], [8.086, 0.675, 10.679], [1.015, 3.408, 18.415], [3.978, 0.544, 7.719], [3.627, 3.347, 6.344], [8.39, 5.669, 11.654], [1.314, 0.637, 10.239], [5.976, 8.555, 7.656], [4.214, 4.76, 5.745], [7.401, 4.099, 7.855], [0.876, 6.13, 10.757], [7.978, 1.258, 13.351], [3.875, 2.289, 9.926], [5.839, 4.1, 11.636], [1.491, 5.755, 9.324], [8.869, 0.706, 12.114], [1.816, 3.103, 11.206], [1.089, 9.651, 9.636], [6.898, 5.219, 12.224], [4.566, 9.791, 5.58], [4.319, 6.324, 6.24], [9.121, 9.666, 12.523], [2.922, 5.0, 9.664], [6.869, 4.386, 22.972], [9.457, 2.632, 24.07], [4.206, 9.635, 24.063], [0.212, 5.452, 17.065], [9.459, 9.632, 24.068], [8.31, 0.886, 24.496], [5.46, 6.133, 22.487], [2.738, 6.134, 22.683], [1.623, 4.385, 22.974], [5.219, 6.161, 20.328], [3.46, 2.446, 18.921], [10.444, 2.192, 17.042], [9.456, 6.131, 24.07], [5.5, 4.388, 24.446], [9.254, 0.449, 17.038], [4.082, 4.457, 20.216], [0.25, 7.887, 24.436], [2.082, 9.59, 19.513], [1.238, 1.044, 20.801], [1.623, 7.886, 22.966], [9.107, 2.628, 18.73], [8.308, 4.385, 24.498], [10.014, 8.748, 18.502], [0.249, 4.381, 24.444], [6.277, 2.731, 14.846], [6.645, 0.914, 20.755], [7.76, 1.006, 18.952], [0.182, 2.782, 20.328], [9.306, 4.346, 20.625], [6.872, 7.88, 22.968], [1.38, 7.716, 20.8], [2.736, 2.637, 22.686], [6.661, 7.877, 20.823], [1.33, 4.363, 20.875], [9.289, 5.954, 18.641], [0.211, 2.627, 22.488], [5.025, 2.67, 20.425], [7.99, 6.131, 22.676], [1.418, 6.154, 18.835], [5.457, 2.643, 22.487], [6.873, 0.885, 22.968], [2.736, 9.636, 22.675], [8.03, 7.765, 19.149], [5.499, 0.887, 24.435], [5.443, 9.565, 20.381], [0.229, 9.616, 20.398], [8.31, 7.878, 24.496], [6.564, 4.402, 20.855], [7.985, 2.637, 22.682], [3.059, 7.889, 24.493], [4.423, 9.551, 18.603], [4.206, 2.637, 24.073], [6.75, 6.177, 18.965], [1.62, 0.885, 22.969], [3.169, 9.654, 14.591], [3.059, 0.884, 24.494], [9.957, 3.865, 16.2], [0.208, 9.636, 22.482], [5.5, 7.886, 24.439], [0.062, 6.078, 20.422], [2.987, 4.455, 18.257], [3.059, 4.388, 24.503], [4.208, 6.136, 24.072], [7.841, 4.403, 19.2], [5.459, 9.631, 22.48], [3.719, 0.595, 16.832], [4.15, 0.739, 20.481], [1.248, 1.707, 15.413], [0.215, 6.13, 22.489], [9.332, 7.789, 20.649], [0.25, 0.88, 24.442], [7.982, 9.632, 22.686], [9.645, 8.987, 16.714], [7.003, 9.558, 18.921], [6.433, 2.763, 18.955], [6.628, 1.16, 17.119], [5.413, 0.554, 13.658], [1.878, 7.35, 14.906], [9.31, 0.448, 20.079], [7.899, 8.388, 16.823], [10.353, 7.161, 16.154], [10.245, 1.577, 12.069], [3.528, 8.482, 12.305], [2.034, 0.158, 15.901], [3.804, 10.353, 12.9], [2.674, 7.734, 18.956], [6.143, 2.998, 16.74], [4.533, 3.833, 17.064], [3.127, 0.557, 18.744], [2.425, 8.316, 17.235], [2.331, 0.974, 12.63], [4.11, 7.9, 20.497], [5.744, 9.681, 16.801], [2.106, 5.208, 16.594], [3.99, 6.329, 18.562], [7.42, 4.213, 17.118], [0.562, 9.527, 15.44]]}, "structure_after_r2SCAN": {"cell_angstrom": [10.5, 10.5, 30.0], "elements": "Si O Si O O Si Si O Si O O O O Si O Si O O O O Si O Si O O Si Si Si O O O O Si O O Si O O O Si O O O Si O Si O O O O O O O Si Si O O O O O O O Si Si Si O Si O O Si O O Hf Hf Hf Hf Hf O O O Hf Hf O Hf Hf O O O O O O Hf O O O O O O Hf Hf O Hf O O O O O O Hf O O O Hf O Hf O Hf Hf O O O O O Hf O Hf O O O O O Hf Hf O Hf Hf O O O O O O O O Nb O O O O Ca O O O O O Nb Nb Nb Nb O Nb O O O Ca O O O O", "tags": "1111001010010000000001011110000101010010101000101011001100011111111100112221222221112211211212121111121211121212221211212212121212211221211121221111111111111111111111111", "positions_angstrom": [[7.254, 4.824, 9.267], [6.149, 2.639, 12.228], [1.303, 1.599, 11.516], [0.263, 7.638, 12.708], [0.617, 8.298, 5.988], [5.634, 7.336, 8.669], [3.232, 3.67, 10.575], [6.863, 6.361, 9.118], [9.684, 8.355, 11.739], [8.092, 10.269, 8.065], [0.619, 5.64, 6.124], [4.946, 7.866, 10.017], [3.835, 1.949, 5.498], [0.667, 4.243, 6.954], [4.625, 6.351, 7.843], [8.202, 0.136, 6.47], [4.425, 3.103, 7.74], [7.179, 9.641, 5.658], [0.771, 4.534, 8.552], [8.822, 2.155, 8.699], [4.677, 1.736, 8.578], [6.094, 4.031, 10.04], [8.435, 2.931, 7.332], [2.487, 8.81, 9.822], [4.229, 4.254, 11.749], [0.619, 6.033, 12.39], [6.492, 1.77, 13.52], [1.352, 7.004, 6.584], [7.817, 1.752, 6.347], [5.42, 7.312, 5.497], [9.778, 3.491, 6.632], [10.374, 8.905, 10.375], [3.579, 0.453, 6.141], [9.665, 5.25, 12.558], [2.006, 3.444, 6.521], [3.835, 8.79, 10.697], [9.753, 10.49, 5.99], [1.272, 7.04, 8.218], [1.737, 5.647, 13.4], [5.799, 8.831, 6.063], [4.392, 10.295, 11.011], [2.869, 7.014, 6.036], [1.39, 0.518, 17.72], [7.788, 0.97, 9.113], [6.238, 1.427, 8.902], [0.658, 9.84, 6.486], [8.556, 4.876, 10.226], [2.009, 0.063, 5.931], [8.479, 7.289, 11.455], [0.725, 9.852, 8.095], [8.103, 0.655, 10.67], [1.009, 3.203, 18.391], [3.978, 0.544, 7.719], [3.627, 3.347, 6.344], [8.392, 5.661, 11.655], [1.353, 0.626, 10.231], [5.976, 8.555, 7.656], [4.214, 4.76, 5.745], [7.401, 4.099, 7.855], [0.862, 6.115, 10.75], [8.003, 1.266, 13.312], [3.881, 2.295, 9.926], [5.837, 4.095, 11.633], [1.488, 5.755, 9.321], [8.897, 0.685, 12.096], [1.82, 3.098, 11.2], [1.102, 9.645, 9.631], [6.899, 5.21, 12.224], [4.566, 9.791, 5.58], [4.319, 6.324, 6.24], [9.132, 9.647, 12.529], [2.922, 5.005, 9.664], [6.892, 4.155, 22.954], [9.48, 2.402, 24.052], [4.23, 9.404, 24.045], [0.22, 5.265, 17.044], [9.482, 9.402, 24.05], [8.333, 0.655, 24.478], [5.483, 5.903, 22.469], [2.762, 5.904, 22.665], [1.646, 4.155, 22.956], [5.245, 5.935, 20.316], [3.454, 2.232, 18.934], [10.433, 2.026, 17.028], [9.479, 5.901, 24.052], [5.524, 4.158, 24.429], [9.266, 0.239, 17.034], [4.107, 4.236, 20.219], [0.273, 7.657, 24.418], [2.098, 9.362, 19.478], [1.279, 0.818, 20.772], [1.646, 7.655, 22.949], [9.112, 2.411, 18.72], [8.332, 4.155, 24.48], [10.032, 8.541, 18.487], [0.273, 4.15, 24.426], [6.279, 2.635, 14.85], [6.676, 0.694, 20.736], [7.778, 0.784, 18.929], [0.2, 2.551, 20.31], [9.331, 4.122, 20.612], [6.895, 7.65, 22.95], [1.408, 7.493, 20.775], [2.759, 2.407, 22.668], [6.69, 7.655, 20.807], [1.355, 4.128, 20.852], [9.313, 5.738, 18.633], [0.235, 2.397, 22.47], [5.041, 2.444, 20.414], [8.014, 5.901, 22.658], [1.438, 5.928, 18.829], [5.48, 2.413, 22.469], [6.896, 0.655, 22.95], [2.759, 9.405, 22.657], [8.057, 7.544, 19.136], [5.522, 0.656, 24.417], [5.471, 9.348, 20.361], [0.248, 9.398, 20.373], [8.333, 7.648, 24.478], [6.586, 4.175, 20.838], [8.008, 2.406, 22.664], [3.083, 7.658, 24.476], [4.455, 9.355, 18.589], [4.23, 2.406, 24.055], [6.776, 5.958, 18.955], [1.644, 0.654, 22.951], [3.211, 9.601, 14.565], [3.082, 0.653, 24.476], [9.948, 3.687, 16.182], [0.232, 9.406, 22.465], [5.523, 7.655, 24.421], [0.085, 5.848, 20.408], [2.988, 4.24, 18.259], [3.082, 4.158, 24.486], [4.231, 5.905, 24.054], [7.862, 4.18, 19.193], [5.482, 9.4, 22.462], [3.729, 0.42, 16.835], [4.174, 0.511, 20.472], [1.224, 1.582, 15.393], [0.238, 5.9, 22.472], [9.359, 7.569, 20.634], [0.273, 0.65, 24.424], [8.006, 9.402, 22.668], [9.657, 8.802, 16.697], [7.031, 9.337, 18.901], [6.442, 2.538, 18.941], [6.646, 0.955, 17.087], [5.463, 0.487, 13.6], [1.923, 7.192, 14.955], [9.347, 0.247, 20.056], [7.922, 8.186, 16.782], [10.385, 6.982, 16.134], [10.277, 1.542, 12.058], [3.53, 8.458, 12.279], [2.039, 0.049, 15.87], [3.826, 10.318, 12.883], [2.7, 7.505, 18.955], [6.146, 2.807, 16.749], [4.541, 3.646, 17.082], [3.14, 0.349, 18.737], [2.493, 8.053, 17.226], [2.361, 0.963, 12.629], [4.14, 7.688, 20.476], [5.756, 9.479, 16.766], [2.112, 4.997, 16.586], [4.012, 6.098, 18.568], [7.434, 4.002, 17.124], [0.621, 9.353, 15.46]]}, "run_times": ["melt and quench of 2 cells with the learned potential PET-MAD, 64 runs (169 atoms): 3,051 to 6,367 s each on 4 vCPUs (AMD EPYC).", "r²SCAN relaxation, 128 runs (169 atoms): 98 to 828 s each on 16 vCPUs (AMD EPYC, Intel Xeon).", "HSE06 single point, 3 runs (169 atoms): 492 to 898 s each on 16 vCPUs (AMD EPYC, Intel Xeon)."]}